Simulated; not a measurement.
{"formula": "Ga9As8N", "space_group": "P1", "property": "Bader charges", "method": {"name": "r²SCAN, with Bader's analysis of the density", "program": "our DFT code", "known_error": "In our tests on over 100 crystals, our DFT code's and VASP's mean charges of an element differed by 0.01 e in the median, and by about 0.3 e at most, in perchlorates, where our DFT code's match a calculation with all the electrons."}, "notes": ["Sites are numbered by element in the order of the structure's list, and are given only where an element's atoms differ by 0.05 e or more.", "A Bader charge is not an oxidation state: in a salt it's usually smaller, and in an alloy it also counts how the atoms share the space.", "Our own script averages the atoms' charges, and gives any maximum of the density on a bond between two like atoms of a non-metal or metalloid to those atoms."], "caution": "The crystal's structure or ground state is in some doubt; see the notes after the results.", "values": {"mean_charges_e": {"Ga": 0.85, "As": -0.77, "N": -1.5}, "charges_of_unlike_sites_e": {"Ga1": 0.97, "Ga2": 1.16, "Ga3": 0.75, "Ga4": 0.76, "Ga5": 0.77, "Ga6": 0.76, "Ga7": 0.75, "Ga8": 0.97, "Ga9": 0.96, "Ga10": 0.76, "Ga11": 0.77, "Ga12": 0.77, "Ga13": 0.99, "Ga14": 0.97, "Ga15": 0.74, "Ga16": 0.98, "Ga17": 0.76, "Ga18": 0.77, "Ga19": 0.76, "Ga20": 0.76, "Ga21": 1.17, "Ga22": 0.97, "Ga23": 0.98, "Ga24": 0.75, "Ga25": 0.77, "Ga26": 0.76, "Ga27": 0.75}, "mean_basin_volumes_Å3": {"Ga": 15.7, "As": 27.9, "N": 16.1}}, "structure": {"cell": {"a": 8.738, "b": 9.577, "c": 15.166, "alpha": 102.21, "beta": 93.15, "gamma": 111.44}, "sites": [["Ga", "1a", 0, 0, 0], ["Ga", "1a", 0.0046, 0.6582, 0.8853], ["Ga", "1a", 0.0896, 0.2882, 0.7372], ["Ga", "1a", 0.1205, 0.9049, 0.5802], ["Ga", "1a", 0.1643, 0.5388, 0.4265], ["Ga", "1a", 0.1877, 0.1665, 0.278], ["Ga", "1a", 0.2261, 0.8054, 0.1299], ["Ga", "1a", 0.2573, 0.0235, 0.8476], ["Ga", "1a", 0.294, 0.4327, 0.9996], ["Ga", "1a", 0.3456, 0.682, 0.6967], ["Ga", "1a", 0.3835, 0.311, 0.5454], ["Ga", "1a", 0.4175, 0.9386, 0.3897], ["Ga", "1a", 0.4638, 0.5593, 0.2158], ["Ga", "1a", 0.4854, 0.2445, 0.0929], ["Ga", "1a", 0.5207, 0.8473, 0.9508], ["Ga", "1a", 0.591, 0.4618, 0.8207], ["Ga", "1a", 0.6028, 0.0892, 0.6613], ["Ga", "1a", 0.6372, 0.7217, 0.506], ["Ga", "1a", 0.6751, 0.3519, 0.3544], ["Ga", "1a", 0.708, 0.9842, 0.2006], ["Ga", "1a", 0.7164, 0.5787, 0.044], ["Ga", "1a", 0.7902, 0.2898, 0.9124], ["Ga", "1a", 0.8506, 0.8737, 0.7852], ["Ga", "1a", 0.8656, 0.5009, 0.6165], ["Ga", "1a", 0.8986, 0.1303, 0.4706], ["Ga", "1a", 0.9281, 0.7557, 0.3127], ["Ga", "1a", 0.9719, 0.387, 0.1681], ["As", "1a", 0.0083, 0.2695, 0.017], ["As", "1a", 0.0762, 0.5372, 0.7386], ["As", "1a", 0.1216, 0.1606, 0.5854], ["As", "1a", 0.1532, 0.7872, 0.4273], ["As", "1a", 0.2053, 0.4217, 0.2744], ["As", "1a", 0.2256, 0.0581, 0.1243], ["As", "1a", 0.2558, 0.6754, 0.9831], ["As", "1a", 0.3109, 0.2982, 0.8475], ["As", "1a", 0.3348, 0.9309, 0.6985], ["As", "1a", 0.3773, 0.5612, 0.5443], ["As", "1a", 0.4137, 0.1907, 0.3911], ["As", "1a", 0.4494, 0.8161, 0.2366], ["As", "1a", 0.5229, 0.1032, 0.9482], ["As", "1a", 0.574, 0.7101, 0.8096], ["As", "1a", 0.6096, 0.3445, 0.662], ["As", "1a", 0.6349, 0.9725, 0.508], ["As", "1a", 0.6669, 0.5995, 0.35], ["As", "1a", 0.703, 0.238, 0.2014], ["As", "1a", 0.7428, 0.8476, 0.0523], ["As", "1a", 0.8306, 0.1243, 0.7749], ["As", "1a", 0.8618, 0.7545, 0.6235], ["As", "1a", 0.9011, 0.3813, 0.4655], ["As", "1a", 0.9273, 0.0107, 0.3174], ["As", "1a", 0.957, 0.633, 0.1599], ["N", "1a", 0.0321, 0.8857, 0.8789], ["N", "1a", 0.4928, 0.4577, 0.0885], ["N", "1a", 0.7791, 0.4998, 0.917]], "relaxed_in": "r²SCAN", "starting_structure": "a calculated one from the Open Quantum Materials Database"}, "ground_state": {"method": "r²SCAN", "program": "our DFT code", "energy_above_hull_meV_per_atom": 85, "magnetic_order": "none"}, "notes_on_the_results": {"notes": ["The remaining notes are on the crystal's structure and ground state.", "In r²SCAN, a gap as narrow as this crystal's is often half the real one, or less."]}, "run_times": {"this_property": ["Our DFT code, r²SCAN single point with Bader charges (54 atoms, 48 k-points): 2.9 min on 16 vCPUs (AMD EPYC)."]}}